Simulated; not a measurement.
{"formula": "SrPtCuIn5", "space_group": "Imm2", "property": "electric field gradients and quadrupole couplings", "method": {"name": "r²SCAN", "program": "dft", "known_error": "These runs use's own PAW data, which differ from the ground state's."}, "notes": ["The gradients are for atoms at rest. Vzz is the tensor's principal value of largest size. A coupling is the size of eQVzz/h, for the isotope's tabulated quadrupole moment Q (Stone, IAEA, INDC(NDS)-0833, 2021). A site's number counts its element's sites in the structure's order.", "Spin–orbit coupling is left out, which can move the gradients at and beside Pt and In. In our tests it moved some heavy elements' by next to nothing, and Bi's in Bi₂Se₃ by over half.", "We haven't compared a gradient at Pt with measurement, so the known error doesn't cover it."], "caution": "Some of these results are doubtful; see the notes after them.", "structure": {"cell": {"a": 4.376, "b": 7.964, "c": 10.677}, "sites": [["Sr", "2a", 0, 0, 0], ["Pt", "2b", 0, 0.5, 0.2462], ["Cu", "2b", 0, 0.5, 0.755], ["In", "2b", 0, 0.5, 0.9973], ["In", "4d", 0, 0.1933, 0.3528], ["In", "4d", 0, 0.1968, 0.6591]], "relaxed_in": "r²SCAN", "starting_structure": "a calculated one from the Open Quantum Materials Database"}, "values": {"sites": {"Sr": {"Vzz_1e21_V_per_m2": 4.91, "asymmetry": 0.07, "isotope": "87Sr", "quadrupole_coupling_size_MHz": 36.2, "highest_NQR_line_MHz": 6.04}, "Pt": {"Vzz_1e21_V_per_m2": 2.15, "asymmetry": 0.33, "Vzz_axis": "along a"}, "Cu": {"Vzz_1e21_V_per_m2": 1.12, "asymmetry": 0.5, "isotope": "63Cu", "quadrupole_coupling_size_MHz": 5.97, "highest_NQR_line_MHz": 3.11}, "In1": {"Vzz_1e21_V_per_m2": -17.5, "asymmetry": 0.08, "isotope": "115In", "quadrupole_coupling_size_MHz": 326, "highest_NQR_line_MHz": 54.4}, "In2": {"Vzz_1e21_V_per_m2": -9.22, "asymmetry": 0.18, "isotope": "115In", "quadrupole_coupling_size_MHz": 172, "highest_NQR_line_MHz": 28.6}, "In3": {"Vzz_1e21_V_per_m2": -9.48, "asymmetry": 0.78, "isotope": "115In", "quadrupole_coupling_size_MHz": 177, "highest_NQR_line_MHz": 28.0}}}, "ground_state": {"method": "r²SCAN", "program": "dft", "energy_above_hull_meV_per_atom": 36, "magnetic_order": "none"}, "notes_on_the_results": {"notes": ["At Pt, a coarser mesh of k-points changes the gradient by 19%.", "By Löwdin's projections in the DFT code, Pt's d orbitals hold 9.11 electrons, and dxy + dx²−y² − (dxz + dyz)/2 − dz² is −0.02, with z along the axis of Vzz. These counts move charge from anions to cations, so they compare only between sites with like neighbours, and to about 0.03 electron. A positive imbalance makes Vzz more positive, but uneven p orbitals, which aren't counted, often outweigh it.", "The gradient at Pt is what is left of large parts that cancel.", "At Sr, Cu, In1, In2 and In3, a coarser mesh of k-points may change the gradient by up to a quarter, or by 0.04 × 10²¹ V/m² where it is small."]}, "run_times": {"this_property": ["r²SCAN single point with electric field gradients (8 atoms, 2,304 k-points): 1.8 min on 4 vCPUs (Intel Xeon).", "r²SCAN single point with electric field gradients on a coarser k-mesh as a check (8 atoms, 1,080 k-points): 2.1 min on 4 vCPUs (Intel Xeon).", "r²SCAN single point (8 atoms, 540 k-points): 42 s on 4 vCPUs (AMD EPYC).", "Together these used 19 vCPU-minutes."]}}